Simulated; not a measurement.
{"series": "Crystals in Fm-3m with 2 Ag, 1 Li and 1 X in the primitive cell (further candidates)", "what_changes": "the element X, and at times its site or the structure's type", "about": "These values are gathered from the members' own records, and the series may have further members that aren't given here. A pair of members is compared in the methods that have both. The methods disagree on it if two put it in opposite orders, each by more than any stated margin, and it's otherwise too close to tell if one is within that margin. Signs are counted likewise. A percentage is null where the mean size is within the margin. Agreement between methods doesn't show that they're right.", "quantities": [{"quantity": "the mean ρλ at 295 K, in 1e-16 Ω m²", "methods_and_checks": ["Plane-wave PAW DFT, on perfect crystals, each at its functional's own 0 K lattice."], "members": [{"member": "LiAg2Al (space group Fm-3m)", "note": "In HSE06 the program warned of a possible lower state, with a gap or unpaired spins, though true metals can get that warning too. A search of the primitive cell found none.", "r²SCAN": 8.77, "PBEsol": 8.64, "RPBE": 9.1, "r²SCAN with spin–orbit coupling": 8.82, "LAK": 8.74, "TASK": 8.8, "HSE06": 8.73}, {"member": "LiAg2Ge (space group Fm-3m)", "note": "In r²SCAN and r²SCAN with spin–orbit coupling the program warned that its phonons hadn't converged with their meshes.", "r²SCAN": 11.8, "PBEsol": 11.7, "RPBE": 13.1, "r²SCAN with spin–orbit coupling": 11.8, "LAK": 11.6, "TASK": 11.7, "HSE06": 11.7}, {"member": "LiAg2In (space group Fm-3m)", "note": "In HSE06 the program warned of a possible lower state, with a gap or unpaired spins, though true metals can get that warning too. A search of the primitive cell found none.", "r²SCAN": 9.53, "PBEsol": 9.33, "RPBE": 10.1, "r²SCAN with spin–orbit coupling": 9.56, "LAK": 9.48, "TASK": 9.57, "HSE06": 9.48}], "agreement": {"margin": 0.05, "all methods": {"on_each_member's_sign": {"agree": 3, "disagree": 0}, "on_each_pair's_order": {"agree": 3, "disagree": 0}}, "PBEsol against r²SCAN": {"on_each_member's_sign": {"agree": 3, "disagree": 0}, "on_each_pair's_order": {"agree": 3, "disagree": 0}, "mean_difference": -0.143, "mean_absolute_difference_as_percent_of_the_mean_size": 1.4, "mean_absolute_difference_in_changes_between_members_as_percent_of_their_mean_size": 3.3}, "RPBE against r²SCAN": {"on_each_member's_sign": {"agree": 3, "disagree": 0}, "on_each_pair's_order": {"agree": 3, "disagree": 0}, "mean_difference": 0.733, "mean_absolute_difference_as_percent_of_the_mean_size": 7.3, "mean_absolute_difference_in_changes_between_members_as_percent_of_their_mean_size": 32.0}, "r²SCAN with spin–orbit coupling against r²SCAN": {"on_each_member's_sign": {"agree": 3, "disagree": 0}, "on_each_pair's_order": {"agree": 3, "disagree": 0}, "mean_difference": 0.0267, "mean_absolute_difference_as_percent_of_the_mean_size": 0.3, "mean_absolute_difference_in_changes_between_members_as_percent_of_their_mean_size": 1.7}, "LAK against r²SCAN": {"on_each_member's_sign": {"agree": 3, "disagree": 0}, "on_each_pair's_order": {"agree": 3, "disagree": 0}, "mean_difference": -0.0933, "mean_absolute_difference_as_percent_of_the_mean_size": 0.9, "mean_absolute_difference_in_changes_between_members_as_percent_of_their_mean_size": 5.6}, "TASK against r²SCAN": {"on_each_member's_sign": {"agree": 3, "disagree": 0}, "on_each_pair's_order": {"agree": 3, "disagree": 0}, "mean_difference": -0.01, "mean_absolute_difference_as_percent_of_the_mean_size": 0.6, "mean_absolute_difference_in_changes_between_members_as_percent_of_their_mean_size": 4.6}, "HSE06 against r²SCAN": {"on_each_member's_sign": {"agree": 3, "disagree": 0}, "on_each_pair's_order": {"agree": 3, "disagree": 0}, "mean_difference": -0.0633, "mean_absolute_difference_as_percent_of_the_mean_size": 0.6, "mean_absolute_difference_in_changes_between_members_as_percent_of_their_mean_size": 2.0}}}, {"quantity": "the bulk's mean phonon-limited resistivity at 295 K, in µΩ cm", "methods_and_checks": ["Plane-wave PAW DFT, on perfect crystals, each at its functional's own 0 K lattice. The linearised Boltzmann equation was solved with harmonic phonons and their couplings from density-functional perturbation theory. It leaves out thermal expansion, anharmonicity, defects, and scattering by other electrons or by spins. A mean resistivity is that of the mean conductivity. A mean free path is the Fermi surface's ρλ over the resistivity, unless it's weighted by the current. This method missed its lab check. At room temperature the main method differed from the measured phonon-limited resistivities of 10 compounds by a factor of 1.6 on average (7 too low). Studies of one compound can differ by 70%. It differed from 16 less certain values, most of which include defects' resistance, by a factor of 1.9 on average (15 too low)."], "members": [{"member": "LiAg2Al (space group Fm-3m)", "r²SCAN": 4.72, "PBEsol": 4.6, "RPBE": 5.32, "r²SCAN with spin–orbit coupling": 4.81}, {"member": "LiAg2Ge (space group Fm-3m)", "note": "In r²SCAN and r²SCAN with spin–orbit coupling the program warned that its phonons hadn't converged with their meshes.", "r²SCAN": 13.3, "PBEsol": 11.4, "RPBE": 15.5, "r²SCAN with spin–orbit coupling": 13.6}, {"member": "LiAg2In (space group Fm-3m)", "r²SCAN": 7.35, "PBEsol": 6.86, "RPBE": 8.94, "r²SCAN with spin–orbit coupling": 7.51}], "agreement": {"margin": 0.05, "all methods": {"on_each_member's_sign": {"agree": 3, "disagree": 0}, "on_each_pair's_order": {"agree": 3, "disagree": 0}}, "PBEsol against r²SCAN": {"on_each_member's_sign": {"agree": 3, "disagree": 0}, "on_each_pair's_order": {"agree": 3, "disagree": 0}, "mean_difference": -0.837, "mean_absolute_difference_as_percent_of_the_mean_size": 9.9, "mean_absolute_difference_in_changes_between_members_as_percent_of_their_mean_size": 20.7}, "RPBE against r²SCAN": {"on_each_member's_sign": {"agree": 3, "disagree": 0}, "on_each_pair's_order": {"agree": 3, "disagree": 0}, "mean_difference": 1.46, "mean_absolute_difference_as_percent_of_the_mean_size": 17.3, "mean_absolute_difference_in_changes_between_members_as_percent_of_their_mean_size": 18.6}, "r²SCAN with spin–orbit coupling against r²SCAN": {"on_each_member's_sign": {"agree": 3, "disagree": 0}, "on_each_pair's_order": {"agree": 3, "disagree": 0}, "mean_difference": 0.183, "mean_absolute_difference_as_percent_of_the_mean_size": 2.2, "mean_absolute_difference_in_changes_between_members_as_percent_of_their_mean_size": 2.4}}}, {"quantity": "the mean resistivity of a 10 nm square line with diffuse walls at 295 K, in µΩ cm", "methods_and_checks": ["Plane-wave PAW DFT, on perfect crystals, each at its functional's own 0 K lattice. Each film or square line is a flawless single crystal at 295 K, with the bulk's bands, and with walls that are assumed to scatter every electron diffusely. Grain boundaries, liners, surface states and confinement are left out, so the narrowest widths only show that model's limit. It's solved in the relaxation-time approximation, in which each state takes the transport time of the nearest patch of the Fermi surface in the bulk's full Boltzmann solution for scattering by phonons. A mean is over 192 evenly spread orientations, as for long grains in series. This model passed its lab check on elemental metals' films. With diffuse faces the main method differed from 16 measured rises in resistivity of thin single-crystal films, of 6 elemental metals and nearly all from one laboratory, by 39% on average (12 too low), where our limit for passing is 50%, and gave about half of the one magnet's. It differed from 12 less certain values by a factor of 1.5 on average. An earlier study of this model missed a stricter limit on more films. Lines are unchecked. No compound has a firm check."], "members": [{"member": "LiAg2Al (space group Fm-3m)", "r²SCAN": 13.2, "PBEsol": 13.0, "RPBE": 14.1, "r²SCAN with spin–orbit coupling": 13.3}, {"member": "LiAg2Ge (space group Fm-3m)", "note": "In r²SCAN and r²SCAN with spin–orbit coupling the program warned that its phonons hadn't converged with their meshes.", "r²SCAN": 24.4, "PBEsol": 22.4, "RPBE": 27.8, "r²SCAN with spin–orbit coupling": 24.8}, {"member": "LiAg2In (space group Fm-3m)", "r²SCAN": 16.5, "PBEsol": 15.8, "RPBE": 18.6, "r²SCAN with spin–orbit coupling": 16.6}], "agreement": {"margin": 0.2, "all methods": {"on_each_member's_sign": {"agree": 3, "disagree": 0}, "on_each_pair's_order": {"agree": 3, "disagree": 0}}, "PBEsol against r²SCAN": {"on_each_member's_sign": {"agree": 3, "disagree": 0}, "on_each_pair's_order": {"agree": 3, "disagree": 0}, "mean_difference": -0.967, "mean_absolute_difference_as_percent_of_the_mean_size": 5.4, "mean_absolute_difference_in_changes_between_members_as_percent_of_their_mean_size": 16.1}, "RPBE against r²SCAN": {"on_each_member's_sign": {"agree": 3, "disagree": 0}, "on_each_pair's_order": {"agree": 3, "disagree": 0}, "mean_difference": 2.13, "mean_absolute_difference_as_percent_of_the_mean_size": 11.8, "mean_absolute_difference_in_changes_between_members_as_percent_of_their_mean_size": 22.3}, "r²SCAN with spin–orbit coupling against r²SCAN": {"on_each_member's_sign": {"agree": 3, "disagree": 0}, "on_each_pair's_order": {"agree": 3, "disagree": 0}, "mean_difference": 0.2, "mean_absolute_difference_as_percent_of_the_mean_size": 1.1, "mean_absolute_difference_in_changes_between_members_as_percent_of_their_mean_size": 2.7}}}]}